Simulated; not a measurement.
{"fragment": "CH3CH(CH3)OH", "formula": "C3H8O", "covered_by": "F*, 12 in the cell, or 11.6 a nm²", "face": "Ir(111)", "about": "Part of a network of reactions for the thermal atomic layer deposition of Ir on itself. The slab was cut from the crystal at rev-vdW-DF2's lattice (a = 3.859 Å), and is 11.1 Å thick, with its lowest 67% of atoms held. In rev-vdW-DF2's tests of this slab with Cl, CO and an adatom, a finer k-mesh than the energies' moved an energy of adsorption by up to 0.02 eV (1.0%), a wider cell (where the site was the same) by 0.05 eV (2.3%), and more held layers by 0.06 eV (2.9%), where the percentages are of those energies' mean size.", "method": "Plane-wave PAW DFT in our DFT code. rev-vdW-DF2 made the structures and vibrations, from starts that learned potentials proposed, and r²SCAN+rVV10, optB88-vdW and RPBE are single points on those structures. optB88-vdW is close kin to rev-vdW-DF2, so their agreement shows little. RPBE has no dispersion, so it binds large fragments too weakly, to the slab and to each other. A star marks what is adsorbed. Energies are electronic, with no zero-point energy unless they say so. PET-MAD ran with D3 dispersion. The slab is Ir96, with its lowest 64 atoms held, in a cell of 1.03 nm² by 30 Å, with a dipole correction. Its k-mesh is 2×2 shifted for structures and 3×3 shifted for energies, which are extrapolated from a Gaussian smearing of 0.2 eV. Each energy had a search for lower electronic states. rev-vdW-DF2's also tested for a magnet, and the other methods have spin only where it found one. In a bond or a structure the slab's atoms are marked (s) and the layer's (l), and z is from the slab's highest atom under the layer alone. Atoms count as bonded within 1.22 times the sum of their covalent radii plus 0.1 Å, and hollows of different stacking aren't told apart. Wavenumbers are with the slab held still, so by the reduced mass the stretch of a bond to one of its atoms is too low, by up to about half where that atom is much the lighter. The layer is held still too, so the stretch of a heavy atom's bond to one of its light atoms can be several times too low. The layer's copies are spectators, and whatever the equation names is added to them. Every structure has that same count, which stay whole on the slab but are arranged anew, and its energy is taken against the layer alone, as its own search arranged it, which needn't be the lowest way. What is added can squeeze the spectators into the rest of a small cell, which can cost more than on a wide face at this coverage. Only a metal atom that is added, bare or in a complex, may bond to spectators, and not if one of its ligands is their like. Any other bond to one counts as another species, and so as another step. Whether such a layer would form, or last at a process's temperature, isn't tested here.", "the_layer_alone_in_rev-vdW-DF2": {"copies_by_their_bonds": {"F to 1 Ir": 12}}, "known_errors": ["Against 9 binding energies of H, O and small molecules on Ru, Rh and Ir, derived from measurements, the mean absolute error was 0.33 eV (29% of the mean size) in rev-vdW-DF2, 0.49 (43%) in r²SCAN+rVV10, 0.33 (29%) in optB88-vdW and 0.29 (25%) in RPBE. In rev-vdW-DF2, all of them were too strong. RPBE's error is mostly that of NH₃ and two alkanes, which it binds too weakly or not at all. In rev-vdW-DF2, 7 differences between them of over 0.2 eV (0.61 on average) were 25% off, and 100% had the right sign. So rev-vdW-DF2 missed our pass mark (0.2 eV and 25%, with differences under 50% off and 85% right in sign). Trends between faces are barely tested. No measured case had a halogen, a precursor or a large ligand, or was on Mo or a compound.", "That check is of clean faces. Among spectators only two values were checked, water's binding among O on Ru and CO's barrier to burning among O on Rh (with 0.44 of a layer, against the measured 0.5), and the mean absolute error was 0.18 eV (20% of the mean size) in rev-vdW-DF2, 0.33 (37%) in r²SCAN+rVV10, 0.18 (21%) in optB88-vdW and 0.27 (30%) in RPBE. These are too few for a pass.", "A lower arrangement may exist. A fragment that is no step's reactant has seldom had such a start.", "Of 161 random states and tops on covered faces, a search twice as long from another seed found one lower by over 0.1 eV for 29 (18%), by 1.12 eV at most, and only a higher one for 25. It found one for 1 of the 2 that had none.", "In 14 random cases with no spin in the narrower cells, VASP's r²SCAN+rVV10 gave the saddles' heights over their two ends within 0.008 eV of this program's on average (1.0% of their mean size), and 0.04 eV at worst."], "search": "The learned potential PET-MAD relaxed 72 starts, and then 32 changes to the lowest. Some were set aside, as it bonded to a spectator (2 starts); it broke up (1 start). Another learned potential relaxed the lowest again. DFT relaxed 5 of the proposed structures.", "reaction": "CH3CH(CH3)OH(g) → CH3CH(CH3)OH*", "its_energy_eV": {"covered": {"rev-vdW-DF2": -2.29, "r²SCAN+rVV10": -2.72, "optB88-vdW": -2.41, "RPBE": -0.83, "range": "1.89 eV, 92% of their mean size (0.43 eV without RPBE)", "signs": "agree"}, "clean": {"rev-vdW-DF2": -0.86, "r²SCAN+rVV10": -1.09, "optB88-vdW": -0.91, "RPBE": 0.03}}, "rise_from_the_clean_face_eV": {"rev-vdW-DF2": -1.42, "r²SCAN+rVV10": -1.63, "optB88-vdW": -1.5, "RPBE": -0.87, "range": "0.76 eV, 56% of their mean size (0.21 eV without RPBE)", "signs": "agree"}, "in_rev-vdW-DF2": {"bonded": "O to 1 Ir", "bonded_on_the_clean_face": "O to 1 Ir", "bonds_to_the_slab_Å": {"O11–Ir(s)": [2.06]}, "own_bonds_Å": {"C1–C5": 1.52, "C5–C7": 1.51, "C7–H9": 1.14, "C5–O11": 1.48}, "bader_charge_e": 0.42, "bader_charges_e": {"C1": 0.03, "C5": 0.41, "C7": 0.03, "O11": -1.0}, "work_function_eV": {"the_layer_alone": 8.29, "with_it": 6.78}, "wavenumbers_cm-1": "69 91 164 200 201 226 268 301 413 435 456 605 768 817 898 904 1033 1105 1121 1238 1271 1280 1296 1331 1361 1392 1432 1438 2488 2885 2952 3003 3021 3049 3076 3165", "to_the_nearest_spectators_Å": ["H12–F(l) 1.73", "H12–F(l) 2.25", "H10–F(l) 2.49"], "structure_Å": "C1 0.00 0.00 4.33; H2 -0.22 -0.82 5.03; H3 0.84 0.58 4.74; H4 -0.89 0.64 4.25; C5 0.36 -0.58 2.98; H6 -0.52 -1.10 2.55; C7 1.57 -1.48 3.00; H8 2.47 -1.00 3.39; H9 1.85 -1.84 1.95; H10 1.34 -2.42 3.52; O11 0.54 0.57 2.06; H12 1.16 1.29 2.37; Ir(s) 0.50 0.52 0.00; F(l) 1.83 2.82 1.94; F(l) 3.25 0.57 1.90; F(l) 0.37 -4.06 1.92"}, "run_times": ["a search for a fragment's layers with the learned potential PET-MAD (118 atoms): 2,085 s on 16 vCPUs (AMD EPYC).", "anneals by molecular dynamics, and relaxations with a learned potential, and not DFT (108 atoms): 127 s on one shared H100.", "relaxations with a learned potential, and not DFT, 2 runs (108 to 120 atoms): 1 to 3 s each on one shared H100.", "rev-vdW-DF2 relaxation of a slab in our DFT code, 9 runs (108 to 120 atoms): 71 to 536 s each on 16 vCPUs (AMD EPYC, Intel Xeon).", "rev-vdW-DF2 single point on a slab in our DFT code, with a search for lower electronic states, 4 runs (108 to 120 atoms): 86 to 3,894 s each on 16 vCPUs (AMD EPYC, Intel Xeon).", "a search for a fragment's poses with the learned potential PET-MAD (108 atoms): 868 s on 16 vCPUs (AMD EPYC).", "a search for a fragment's poses among spectators with the learned potential PET-MAD (120 atoms): 394 s on 16 vCPUs (Intel Xeon).", "r²SCAN+rVV10 single point on a slab in our DFT code, with a search for lower electronic states, 2 runs (108 to 120 atoms): 487 to 534 s each on 16 vCPUs (AMD EPYC, Intel Xeon).", "optB88-vdW single point on a slab in our DFT code, with a search for lower electronic states, 2 runs (108 to 120 atoms): 89 to 103 s each on 16 vCPUs (AMD EPYC).", "RPBE single point on a slab in our DFT code, with a search for lower electronic states, 2 runs (108 to 120 atoms): 83 to 168 s each on 16 vCPUs (AMD EPYC, Intel Xeon).", "rev-vdW-DF2 force constants of an adsorbate by finite differences in our DFT code, 2 runs (120 atoms): 1,220 to 1,683 s each on 16 vCPUs (AMD EPYC)."]}